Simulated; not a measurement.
{"formula": "LaPd2Pt3", "space_group": "P6/mmm", "property": "Bader charges", "method": {"name": "r²SCAN, with Bader's analysis of the density", "program": "our DFT code", "known_error": "In our tests on over 100 crystals, our DFT code's and VASP's mean charges of an element differed by 0.01 e in the median, and by about 0.3 e at most, in perchlorates, where our DFT code's match a calculation with all the electrons."}, "notes": ["A Bader charge is not an oxidation state: in a salt it's usually smaller, and in an alloy it also counts how the atoms share the space.", "Our own script averages the atoms' charges, and gives any maximum of the density on a bond between two like atoms of a non-metal or metalloid to those atoms.", "Electrons between the atoms, as in an electride, count as an atom's unless the density has a maximum there.", "The values leave out spin–orbit coupling."], "values": {"mean_charges_e": {"La": 1.78, "Pd": -0.2, "Pt": -0.46}, "mean_basin_volumes_Å3": {"La": 20.3, "Pd": 16.1, "Pt": 19.5}}, "structure": {"cell": {"a": 5.369, "c": 4.447}, "sites": [["La", "1a", 0, 0, 0], ["Pd", "2c", "1/3", "2/3", 0], ["Pt", "3g", 0.5, 0, 0.5]], "relaxed_in": "r²SCAN", "starting_structure": "a calculated one from the Open Quantum Materials Database"}, "ground_state": {"method": "r²SCAN", "program": "our DFT code", "energy_above_hull_meV_per_atom": 0, "magnetic_order": "none"}, "run_times": {"this_property": ["Our DFT code, r²SCAN single point with Bader charges (6 atoms, 891 k-points): 18 s on 4 vCPUs (AMD EPYC)."]}}